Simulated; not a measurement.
{"formula": "Fe3Mo5N8", "space_group": "C2/m", "property": "magnetic ground state among collinear orders", "method": {"name": "r²SCAN", "program": "dft", "known_error": "On metals of V to Ni other than oxides and halides in our tests, it told rightly whether a magnet has a net moment or is an antiferromagnet in 82 of 96, made strong magnets' net moments 14% too large on average, and gave moments to 13 of 22 that have no magnetic order. Its competing phases and elements may have used any of our builds. Put on one zero, their energies agreed within 0.13 meV per atom in nine of ten, but about one magnetic run in fifty ended in another state."}, "notes": ["The moments are spins alone, and a site's is that within a sphere whose radius is about 0.4 of its atom's shortest bond.", "A label such as Fe1 counts that element's sites, in the structure's order.", "Plain r²SCAN's moments in the antiferromagnetic metals that we tested were about right where the measured ones are large, but 1 to 2 μB too high where those are about 2 μB or less. Plain r²SCAN also gives moments, small or large, to many metals that have no magnetic order."], "caution": "Some of these results are doubtful; see the notes after them.", "values": {"magnetic_order": "antiferromagnetic", "kind_of_order_is_decided_in_this_method": true, "net_moment_μB_per_formula_unit": 0.0, "site_moments_μB": {"Fe1": [3.12, -3.12], "Fe2": [3.23, -3.23], "N2": [0.12, -0.12], "N3": [0.05, -0.05], "N4": [0.07, -0.07]}, "list_of_orders": [{"order": "the ground state's order (spins opposed in none of the Fe2–Fe2 pairs at 2.55 Å, all at 3.19 Å and all of the Fe1–Fe2 pairs at 5.52 Å)", "energy_meV_per_magnetic_atom": -65}, {"order": "spins opposed in none of the Fe2–Fe2 pairs at 2.55 Å, all at 3.19 Å and none of the Fe1–Fe2 pairs at 5.52 Å", "energy_meV_per_magnetic_atom": -63}, {"order": "spins opposed in none of the Fe2–Fe2 pairs at 2.55 Å, none at 3.19 Å and all of the Fe1–Fe2 pairs at 5.52 Å", "energy_meV_per_magnetic_atom": -16.9}, {"order": "parallel spins", "energy_meV_per_magnetic_atom": 0}, {"order": "spins opposed in all of the Fe2–Fe2 pairs at 2.55 Å, none at 3.19 Å and none of the Fe1–Fe2 pairs at 5.52 Å", "energy_meV_per_magnetic_atom": 157}]}, "structure": {"cell": {"a": 22.637, "b": 2.849, "c": 4.961, "beta": 101.25}, "sites": [["Fe", "2a", 0, 0, 0], ["Fe", "4i", 0.2485, 0, 0.2111], ["Mo", "2d", 0, 0.5, 0.5], ["Mo", "4i", 0.125, 0, 0.1183], ["Mo", "4i", 0.3737, 0, 0.3869], ["N", "4i", 0.0654, 0, 0.7274], ["N", "4i", 0.1838, 0, 0.8351], ["N", "4i", 0.3155, 0, 0.6645], ["N", "4i", 0.4339, 0, 0.7666]], "relaxed_in": "r²SCAN", "starting_structure": "a calculated one from the Materials Project"}, "ground_state": {"method": "r²SCAN", "program": "dft", "energy_above_hull_meV_per_atom": 27}, "notes_on_the_results": {"notes": ["By their coarse meshes of k-points, the list's energies can be several meV off.", "Spins are parallel out to 2.85 Å, and opposed in all of the Fe2–Fe2 pairs at 3.19 Å. The spins form alternating (001) layers, 1.0 to 2.8 Å apart.", "This is the lowest state found from 21 collinear starts. The list's distances and energies, per Fe, are from rougher runs with fewer k-points, on one structure close to the final one. With the two compared states relaxed and with the full k-points, this state lies 69 meV per Fe below parallel spins. The list leaves out further states, from +174 up."]}}